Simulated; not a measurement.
{"formula": "MnPd3Ga2", "space_group": "P2/m", "property": "orbital make-up of the electronic states", "method": {"name": "r²SCAN, with Löwdin's projections of the states", "program": "our DFT code", "known_error": "In our tests on 61 crystals, our DFT code and VASP agreed within 0.05 eV on a centre and 1 point on a share nine times in ten, but another choice of orbitals often changes a share by 10 to 60% of itself, and typically moves a centre by 0.1 eV, or by 0.3 for an early metal's d and 0.7 for a metal's p."}, "notes": ["Our DFT code projects the states on free atoms' orbitals, made orthogonal by Löwdin's method, and our own script averages over energy, so counts and shares are approximate.", "A shell's centre is the mean energy of the middle 80% of its filled states, over all its element's atoms, and its marks are the means around their 10% and 90% points. Its count includes its share of the bonds, so a formally empty shell has one too.", "Energies are from the Fermi level, and states are counted down to −12 eV, or −17 for Ga 4s and Ga 4p. A shell may have gaps between its marks, so its centre is a mean and needn't be a level. Weight in a distant band can pull a mark far out, and the centre too.", "Densities of states are of both spins, and are converged to about 5%, except beside narrow peaks and in dips. Those at the Fermi level are averaged over about 0.1 eV, so beside a steep edge they take in its tail.", "The rest of the states lies in shells that aren't named, such as most elements' outer s, or in no orbital, as between the atoms. Most metals' empty p shells aren't projected on, so their neighbours' counts and shares take in part of that weight.", "The remaining notes are on the crystal's structure and ground state.", "r²SCAN can give a metal moments that are too large, or that the real one lacks, and can choose the wrong order."], "values": {"filled_shells": {"Mn 3d": {"electrons_per_atom": 5.4, "centre_eV": -3.51, "lower_mark_eV": -5.1, "upper_mark_eV": -1.8}, "Pd 4d": {"electrons_per_atom": 9.3, "centre_eV": -3.68, "lower_mark_eV": -5.5, "upper_mark_eV": -2.0}, "Ga 4s": {"electrons_per_atom": 1.1, "centre_eV": -7.57, "lower_mark_eV": -9.8, "upper_mark_eV": -2.4}, "Ga 4p": {"electrons_per_atom": 2.3, "centre_eV": -4.07, "lower_mark_eV": -7.8, "upper_mark_eV": -0.6}}, "states_at_the_fermi_level_per_eV_per_atom": 0.31, "mean_states_per_eV_per_atom_in_ranges_from_the_fermi_level": {"−1.5 to 0 eV": 0.36, "−0.3 to 0 eV": 0.36, "0 to 0.3 eV": 0.31, "0 to 1.5 eV": 0.41}, "shares_at_the_fermi_level_percent": {"Pd 4d": 34, "Ga 4p": 32, "Mn 3d": 11, "Ga 4s": 8, "the rest": 16}, "states_at_the_fermi_level_per_eV_per_atom_of_its_element": {"Mn 3d": 0.2, "Pd 4d": 0.21, "Ga 4s": 0.07, "Ga 4p": 0.3}}, "structure": {"cell": {"a": 4.416, "b": 6.017, "c": 6.858, "beta": 105.77}, "sites": [["Mn", "2m", 0.1441, 0, 0.341], ["Pd", "2i", 0, 0.2568, 0], ["Pd", "4o", 0.3694, 0.2567, 0.679], ["Ga", "1d", 0.5, 0, 0], ["Ga", "1e", 0.5, 0.5, 0], ["Ga", "2n", 0.1444, 0.5, 0.3417]], "relaxed_in": "r²SCAN", "starting_structure": "a calculated one from the Alexandria database"}, "ground_state": {"method": "r²SCAN", "program": "our DFT code", "energy_above_hull_meV_per_atom": 45, "magnetic_order": "antiferromagnetic"}, "notes_on_the_results": {"notes": ["Within 1.5 eV of the Fermi level the density of states, per eV and atom and averaged over about 0.1 eV, is highest (0.76) at the upper end of that range. Within 1.5 eV of the Fermi level it is lowest (0.26) at −1.45 eV."]}, "run_times": {"this_property": ["Our DFT code, r²SCAN single point with density of states (24 atoms, 150 k-points, 10×10×10 k-mesh for the density of states, spin-polarised): 4.5 min on 16 vCPUs (Intel Xeon)."]}}